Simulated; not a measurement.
{"material": "amorphous SiO₂/largely crystalline HfO₂ with an oxide layer of 75% Ce and 25% Eu", "family": "dipole layers between amorphous silica and largely crystalline hafnia", "design": {"dopant": "Eu", "codopant": "Ce", "share": 75}, "added_cations_1e14_per_cm2": {"Ce": 5.44, "Eu": 1.81}, "method": "Learned potentials made this structure. NEP89 quenched the two films, and PET-MAD relaxed them, and then, with every mass set to 25 u, melted the middle of the stack at 5000 K, held it at 3200 K for 4.5 ps, cooled it to 1400 K in 9 ps and then to 100 K, and relaxed it. r²SCAN in VASP at 420 eV (PAW, Γ point, dipole correction) then relaxed it for up to 12 steps, towards 0.12 eV/Å. Atoms tagged 0 stayed where the potentials put them, and those tagged 2 moved as one body. A threshold shift is the vacuum step of a blank, which is the same stack with a layer of HfO₂, less this stack's. The learned potential is poor for open 4f shells, so it melted Y in place of Eu, and only the DFT relaxation tells the two apart. There Eu is trivalent, with its 4f electrons held in the core, so their levels are left out of the gap. Our DFT code has no PAW file of Eu, Gd or Yb with 4f in the core, so VASP calculated these cells. The undoped ones are our DFT code's.", "check_against_measurements": "This method missed its check: for six elements, differences between mean shifts were 0.32 V off, where 0.25 was allowed and predicting no change gives 0.44. That supports a large change's direction, and not its size. The other quantities are unchecked. No measured shift was compared for Ce. No measured shift was compared for Eu.", "limits": "There is no silicon channel, gate metal or fixed charge, and the layer was put at the interface by hand. The potentials have no explicit long-range electrostatics. PET-MAD's energies favour large dipoles more than r²SCAN's do, so it probably exaggerates differences between layers. The slab's free faces can set its gap. The melt's height is fixed by an assumed volume for each oxide, which the added thickness mostly repeats.", "note": "This is one small glass. Its step scatters from glass to glass by 0.6 to 1.2 V, depending on the layer, so only the mean of many is a prediction. A state's shares are of its weight inside VASP's PAW spheres, and another division would give other shares.", "zero_of_the_shifts": "The blank only adds HfO₂ to HfO₂, which should shift nothing, yet its vacuum step lies 0.26 ± 0.05 V from that of the stack with no layer, for an unknown cause. So the zero of these shifts is unsure by about that much, and those from the blank were mostly more negative than the measured ones.", "threshold_shift_of_all_cells_V": {"mean": -0.483, "standard_error": 0.062, "cells": 123, "mean_from_the_stack_with_no_layer": -0.203}, "r2SCAN": {"vacuum_step_hafnia_less_silica_eV": 0.11, "slab_gap_eV": 0.812, "highest_filled_state_shares": {"O": 0.91, "Si": 0.0, "Hf": 0.09, "Ce": 0.0, "Eu": 0.0}, "lowest_empty_state_shares": {"O": 0.01, "Si": 0.0, "Hf": 0.0, "Ce": 0.99, "Eu": 0.0}, "threshold_shift_V": -0.564, "largest_force_left_eV_per_angstrom": 0.115, "dopants": {"Ce": {"effective_coordination_number": 5.07, "oxygen_bond_angstrom": 2.252, "share_of_its_oxygens_on_Si": 0.61, "share_of_its_oxygens_on_Hf": 0.39}, "Eu": {"effective_coordination_number": 5.04, "oxygen_bond_angstrom": 2.271, "share_of_its_oxygens_on_Si": 0.2, "share_of_its_oxygens_on_Hf": 0.8}}, "Si_O_Si_bridges": 39, "oxygens_on_one_Si": 18, "O_O_bonds": 0}, "structure_from_the_learned_potentials": {"cell_angstrom": [10.5, 10.5, 30.0], "elements": "O O Si Si Si O O O Si O O Si O O Si O Si O Si Si O O O O O Si O Si O O O O Si O Si Si O O Si O O O O Si O O O O O O Si O O Si O O O O O O Si O Si O Si Si O O O Si Si O O O O O O O Hf O O Hf O Hf O Hf Hf O Hf O Hf Hf O O Hf O O O Hf O O O O O O Hf O O Hf O O Hf O O Hf O Hf O Hf O Hf Hf Hf O Hf O Hf O O O Hf O O O O O O O O O Hf O O Hf O Ce O Eu Ce O O O O O Ce O O O Ce O Eu Ce O O Ce O O", "tags": "11100011100110011011101000011110000000100010011110101111001111101011100022111121112122111221121122212221122111211111211112212211121212112211111211111111111111111111111", "positions_angstrom": [[3.453, 5.127, 17.114], [10.379, 8.905, 14.231], [7.199, 6.815, 13.404], [5.177, 0.056, 7.054], [10.236, 8.836, 7.44], [8.065, 0.122, 8.754], [2.142, 5.135, 12.007], [4.372, 9.605, 12.152], [0.102, 9.605, 15.716], [1.141, 4.42, 7.834], [4.697, 5.555, 5.874], [1.699, 6.533, 11.35], [5.021, 1.72, 12.912], [2.021, 5.082, 5.469], [1.091, 3.98, 6.268], [6.681, 6.93, 11.839], [8.052, 5.157, 16.697], [6.965, 6.523, 7.017], [8.955, 9.895, 9.884], [4.801, 4.044, 9.505], [1.317, 6.328, 9.775], [5.476, 10.496, 8.617], [7.723, 6.734, 9.361], [4.266, 1.364, 6.655], [8.49, 2.088, 7.025], [3.159, 6.142, 6.0], [2.283, 10.496, 5.684], [5.502, 1.115, 9.81], [8.803, 6.908, 13.461], [1.521, 1.465, 10.693], [5.338, 8.171, 10.118], [9.384, 10.019, 6.644], [2.674, 8.983, 6.198], [4.204, 9.258, 6.775], [2.622, 1.268, 6.668], [8.585, 3.684, 6.681], [8.774, 4.814, 7.861], [2.877, 6.382, 7.587], [2.507, 0.609, 9.769], [6.706, 0.15, 6.448], [2.934, 7.616, 5.316], [1.292, 8.655, 7.029], [0.545, 7.341, 12.13], [8.154, 0.487, 7.175], [1.854, 2.555, 6.089], [7.981, 8.835, 10.618], [3.942, 1.209, 10.367], [6.511, 5.351, 13.688], [5.577, 2.615, 9.271], [9.471, 7.399, 7.248], [7.838, 0.863, 11.974], [7.084, 4.106, 6.09], [3.153, 7.381, 11.396], [10.339, 7.411, 13.615], [6.581, 0.752, 10.911], [3.185, 4.374, 9.283], [10.009, 3.853, 5.834], [5.543, 4.683, 8.237], [2.462, 3.241, 18.921], [9.184, 0.452, 11.09], [6.899, 7.669, 10.419], [7.942, 2.372, 12.549], [4.179, 0.362, 13.216], [2.164, 1.002, 8.227], [3.968, 8.725, 10.861], [2.068, 5.464, 8.65], [1.288, 3.872, 16.165], [2.858, 9.5, 9.927], [0.632, 6.421, 14.611], [8.352, 6.4, 7.88], [6.032, 5.204, 6.764], [10.206, 9.215, 9.021], [9.381, 3.218, 23.04], [1.875, 10.078, 22.421], [10.163, 1.699, 21.292], [2.875, 8.042, 16.95], [7.354, 6.889, 19.26], [3.759, 6.468, 14.621], [3.318, 8.479, 22.87], [1.854, 6.388, 18.85], [5.222, 9.012, 16.654], [8.883, 7.964, 18.203], [9.96, 8.562, 24.684], [5.88, 3.444, 21.746], [1.906, 1.484, 24.346], [3.087, 1.442, 22.683], [3.467, 10.136, 16.482], [4.994, 5.526, 21.648], [3.295, 3.47, 15.908], [4.135, 3.26, 22.836], [8.692, 1.299, 22.835], [0.342, 10.45, 20.468], [7.124, 6.406, 16.312], [6.816, 4.634, 23.58], [5.97, 0.002, 21.869], [2.372, 4.963, 20.836], [9.772, 6.912, 22.799], [7.218, 7.625, 24.611], [5.943, 6.498, 23.659], [7.634, 9.297, 17.444], [9.886, 10.053, 22.544], [1.51, 3.434, 22.546], [1.987, 8.53, 24.5], [6.737, 2.057, 22.829], [2.647, 0.934, 13.122], [0.632, 6.805, 24.26], [1.729, 6.694, 22.561], [2.294, 1.482, 20.791], [5.83, 7.304, 20.56], [9.744, 6.867, 19.723], [1.898, 4.909, 24.569], [3.766, 1.643, 19.254], [8.204, 1.693, 18.066], [9.524, 0.289, 15.901], [7.44, 0.144, 19.044], [3.238, 10.206, 18.609], [8.725, 5.122, 22.801], [7.432, 4.484, 18.072], [0.862, 3.084, 20.408], [7.627, 4.331, 21.036], [0.92, 6.558, 20.68], [3.029, 5.055, 22.86], [0.518, 3.267, 24.24], [3.436, 3.723, 13.881], [8.388, 8.422, 23.206], [9.902, 1.302, 24.528], [2.923, 8.257, 19.018], [10.207, 4.889, 21.163], [6.117, 9.291, 20.194], [7.385, 10.215, 23.204], [3.59, 4.944, 19.191], [9.922, 5.092, 24.581], [9.243, 9.537, 19.508], [5.402, 8.27, 22.422], [7.414, 6.885, 22.096], [7.655, 0.812, 20.894], [3.948, 6.645, 23.921], [4.313, 10.403, 23.108], [3.637, 1.735, 16.892], [3.546, 7.892, 20.918], [8.726, 5.087, 19.542], [5.637, 1.008, 18.583], [5.332, 3.804, 15.802], [0.694, 10.152, 24.134], [10.127, 3.744, 18.895], [5.025, 6.964, 16.406], [6.428, 7.917, 14.296], [6.36, 2.689, 17.442], [4.308, 5.7, 12.883], [7.552, 10.376, 13.227], [4.892, 4.368, 11.104], [4.481, 10.308, 14.692], [1.224, 8.598, 20.108], [9.396, 5.911, 17.323], [6.641, 3.092, 14.081], [5.011, 3.541, 19.464], [1.585, 10.248, 15.87], [10.394, 8.371, 16.82], [7.057, 9.91, 15.254], [0.575, 1.168, 18.91], [10.134, 2.142, 17.228], [1.201, 6.059, 16.581], [4.802, 1.535, 21.092], [8.26, 3.895, 15.719], [2.781, 2.709, 12.034], [4.582, 6.821, 18.88], [6.707, 1.468, 15.539]]}, "structure_after_r2SCAN": {"cell_angstrom": [10.5, 10.5, 30.0], "elements": "O O Si Si Si O O O Si O O Si O O Si O Si O Si Si O O O O O Si O Si O O O O Si O Si Si O O Si O O O O Si O O O O O O Si O O Si O O O O O O Si O Si O Si Si O O O Si Si O O O O O O O Hf O O Hf O Hf O Hf Hf O Hf O Hf Hf O O Hf O O O Hf O O O O O O Hf O O Hf O O Hf O O Hf O Hf O Hf O Hf Hf Hf O Hf O Hf O O O Hf O O O O O O O O O Hf O O Hf O Ce O Eu Ce O O O O O Ce O O O Ce O Eu Ce O O Ce O O", "tags": "11100011100110011011101000011110000000100010011110101111001111101011100022111121112122111221121122212221122111211111211112212211121212112211111211111111111111111111111", "positions_angstrom": [[3.7, 4.716, 17.104], [10.396, 8.498, 14.347], [7.33, 6.53, 13.382], [5.177, 0.056, 7.054], [10.236, 8.836, 7.44], [8.065, 0.122, 8.754], [2.242, 4.983, 11.974], [4.44, 9.506, 12.126], [0.301, 9.191, 15.795], [1.141, 4.42, 7.834], [4.697, 5.555, 5.874], [1.79, 6.4, 11.364], [5.098, 1.558, 13.019], [2.021, 5.082, 5.469], [1.091, 3.98, 6.268], [6.764, 6.815, 11.851], [8.354, 4.777, 16.664], [6.965, 6.523, 7.017], [8.952, 9.864, 9.87], [4.794, 4.008, 9.483], [1.333, 6.294, 9.801], [5.476, 10.496, 8.617], [7.764, 6.692, 9.372], [4.266, 1.364, 6.655], [8.49, 2.088, 7.025], [3.159, 6.142, 6.0], [2.283, 10.496, 5.684], [5.52, 1.097, 9.821], [8.939, 6.463, 13.408], [1.552, 1.307, 10.736], [5.381, 8.056, 10.118], [9.384, 10.019, 6.644], [2.674, 8.983, 6.198], [4.204, 9.258, 6.775], [2.622, 1.268, 6.668], [8.585, 3.684, 6.681], [8.774, 4.814, 7.861], [2.877, 6.382, 7.587], [2.55, 0.526, 9.754], [6.706, 0.15, 6.448], [2.934, 7.616, 5.316], [1.292, 8.655, 7.029], [0.652, 7.148, 12.203], [8.154, 0.487, 7.175], [1.854, 2.555, 6.089], [7.973, 8.81, 10.608], [3.958, 1.164, 10.383], [6.559, 5.107, 13.637], [5.556, 2.579, 9.225], [9.471, 7.399, 7.248], [7.905, 0.815, 11.946], [7.084, 4.106, 6.09], [3.226, 7.265, 11.404], [10.442, 7.027, 13.673], [6.617, 0.746, 10.906], [3.195, 4.381, 9.263], [10.009, 3.853, 5.834], [5.543, 4.683, 8.237], [2.702, 2.808, 18.949], [9.242, 0.398, 11.068], [6.94, 7.597, 10.444], [8.076, 2.347, 12.445], [4.271, 0.181, 13.279], [2.164, 1.002, 8.227], [4.016, 8.619, 10.853], [2.068, 5.464, 8.65], [1.53, 3.534, 16.206], [2.932, 9.42, 9.899], [0.779, 6.038, 14.63], [8.352, 6.4, 7.88], [6.032, 5.204, 6.764], [10.206, 9.215, 9.021], [9.672, 2.762, 23.042], [2.166, 9.622, 22.423], [10.448, 1.243, 21.301], [3.148, 7.657, 16.99], [7.637, 6.435, 19.272], [3.958, 6.244, 14.683], [3.608, 8.023, 22.872], [2.144, 5.966, 18.863], [5.46, 8.693, 16.615], [9.138, 7.548, 18.272], [10.25, 8.106, 24.687], [6.19, 2.998, 21.829], [2.196, 1.027, 24.348], [3.377, 0.986, 22.685], [3.674, 9.755, 16.515], [5.299, 5.095, 21.692], [3.495, 3.083, 15.919], [4.425, 2.804, 22.838], [8.983, 0.843, 22.837], [0.617, 9.986, 20.516], [7.385, 6.003, 16.283], [7.107, 4.178, 23.582], [6.253, -0.451, 21.897], [2.658, 4.541, 20.844], [10.062, 6.456, 22.801], [7.509, 7.169, 24.613], [6.234, 6.042, 23.662], [7.88, 8.851, 17.476], [10.177, 9.597, 22.547], [1.801, 2.978, 22.548], [2.277, 8.074, 24.502], [7.033, 1.594, 22.857], [2.724, 0.756, 13.213], [0.923, 6.349, 24.262], [2.02, 6.238, 22.563], [2.565, 1.046, 20.81], [6.112, 6.856, 20.586], [10.053, 6.388, 19.692], [2.189, 4.453, 24.571], [4.015, 1.203, 19.305], [8.432, 1.25, 18.076], [9.709, -0.137, 15.969], [7.683, -0.29, 19.074], [3.496, 9.783, 18.632], [9.016, 4.666, 22.803], [7.779, 4.074, 18.039], [1.132, 2.641, 20.461], [7.905, 3.871, 21.041], [1.193, 6.098, 20.703], [3.32, 4.599, 22.863], [0.808, 2.811, 24.242], [3.45, 3.552, 13.907], [8.679, 7.965, 23.208], [10.192, 0.846, 24.53], [3.196, 7.838, 19.071], [10.487, 4.451, 21.189], [6.417, 8.832, 20.222], [7.676, 9.759, 23.206], [3.822, 4.504, 19.181], [10.213, 4.636, 24.583], [9.499, 9.081, 19.559], [5.693, 7.814, 22.425], [7.706, 6.433, 22.1], [7.921, 0.383, 20.903], [4.238, 6.189, 23.923], [4.604, 9.946, 23.11], [3.847, 1.353, 16.905], [3.848, 7.459, 20.921], [8.996, 4.644, 19.569], [5.875, 0.544, 18.631], [5.502, 3.44, 15.742], [0.984, 9.696, 24.136], [10.39, 3.297, 18.957], [5.312, 6.629, 16.454], [6.701, 7.663, 14.344], [6.553, 2.303, 17.506], [4.383, 5.496, 12.899], [7.652, 10.368, 13.229], [4.921, 4.266, 11.094], [4.565, 10.019, 14.701], [1.504, 8.142, 20.133], [9.701, 5.516, 17.272], [6.846, 2.79, 14.117], [5.24, 3.118, 19.435], [1.787, 9.836, 15.876], [10.671, 7.962, 16.903], [7.37, 9.623, 15.3], [0.854, 0.677, 18.945], [10.435, 1.719, 17.278], [1.469, 5.718, 16.613], [5.073, 1.08, 21.112], [8.496, 3.56, 15.619], [2.75, 2.525, 12.12], [4.858, 6.38, 18.889], [6.88, 1.107, 15.585]]}, "run_times": ["melt and quench of 2 cells with the learned potential PET-MAD, 64 runs (167 atoms): 2,068 to 5,262 s each on 4 vCPUs (AMD EPYC, Intel Xeon).", "r²SCAN relaxation in VASP, 128 runs (167 atoms): 1,281 to 13,931 s each on 16 vCPUs (AMD EPYC, Intel Xeon).", "HSE06 single point in VASP, 4 runs (167 atoms): 1,666 to 3,541 s each on 16 vCPUs (AMD EPYC, Intel Xeon)."]}